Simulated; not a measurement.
{"formula": "LiPuO2(PO4)", "space_group": "P-1", "property": "orbital make-up of the electronic states", "method": {"name": "r²SCAN+U (U = 1 eV on Pu), with Löwdin's projections of the states", "program": "dft", "known_error": "We haven't tested it with a U on an f shell, and without a U another choice of orbitals often changes a share by 10 to 60% of itself, and typically moves a centre by 0.1 eV, or by 0.3 for an early metal's d and 0.7 for a metal's p."}, "notes": ["The DFT code projects the states on free atoms' orbitals, made orthogonal by Löwdin's method, and our own script averages over energy, so counts and shares are approximate.", "A shell's centre is the mean energy of the middle 80% of its filled states, over all its element's atoms, and its marks are the means around their 10% and 90% points. Its count includes its share of the bonds, so a formally empty shell has one too.", "What a shell has below the lowest energy that is counted, as in the 2s bands of N, O and F, is left out, so its count can be short.", "Energies are from the valence-band top, and states are counted down to −12 eV. A shell may have gaps between its marks, so its centre is a mean and needn't be a level. Weight in a distant band can pull a mark far out, and the centre too.", "The U lowers the filled states of the shell that it acts on and raises the empty ones, so these figures depend on its size.", "In reality the 5f states of Pu are much changed by spin–orbit coupling and by correlation, which are left out, so their figures are only a rough guide.", "The shares of the highest filled and the lowest empty state are means over any states that are degenerate with them. Those within 0.3 eV can differ, since a flatter band nearby can outweigh that state.", "The rest of the states lies in shells that aren't named, such as most elements' outer s, or in no orbital, as between the atoms. Most metals' empty p shells aren't projected on, so their neighbours' counts and shares take in part of that weight.", "The d shell of Pu is wide enough to take in part of the neighbours' states, so its weight in the filled states can be too high.", "The remaining notes are on the crystal's structure and ground state.", "r²SCAN+U can choose the wrong magnetic order, or give one to a crystal that really has none."], "caution": "The crystal's structure or ground state is in some doubt; see the notes after the results.", "values": {"filled_shells": {"Pu 6d": {"electrons_per_atom": 1.5, "centre_eV": -3.75, "lower_mark_eV": -5.8, "upper_mark_eV": -2.0}, "Pu 5f": {"electrons_per_atom": 4.8, "centre_eV": -1.84, "lower_mark_eV": -3.5, "upper_mark_eV": -0.5}, "P 3p": {"electrons_per_atom": 1.0, "centre_eV": -4.81, "lower_mark_eV": -5.5, "upper_mark_eV": -2.4}, "O 2p": {"electrons_per_atom": 4.7, "centre_eV": -2.66, "lower_mark_eV": -5.4, "upper_mark_eV": -0.5}}, "shares_within_0.3_eV_of_the_valence_band_top_percent": {"O 2p": 87, "Pu 5f": 10, "the rest": 2}, "shares_within_0.3_eV_of_the_conduction_band_bottom_percent": {"Pu 5f": 90, "O 2p": 8, "the rest": 2}, "shares_of_the_highest_filled_state_percent": {"O 2p": 76, "Pu 5f": 22, "the rest": 2}, "shares_of_the_lowest_empty_state_percent": {"Pu 5f": 94, "O 2p": 3, "P 3p": 1, "the rest": 2}, "other_spins_edge_below_the_valence_band_top_eV": 0.05, "other_spins_edge_above_the_conduction_band_bottom_eV": 0.33, "top_and_bottom_have_opposite_spins": false}, "structure": {"cell": {"a": 4.926, "b": 5.061, "c": 9.973, "alpha": 90.07, "beta": 82.67, "gamma": 74.52}, "sites": [["Li", "2i", 0.0631, 0.5469, 0.2296], ["Pu", "1a", 0, 0, 0], ["Pu", "1h", 0.5, 0.5, 0.5], ["P", "2i", 0.4299, 0.9706, 0.2556], ["O", "2i", 0.1689, 0.5334, 0.5961], ["O", "2i", 0.2333, 0.6756, 0.0067], ["O", "2i", 0.2223, 0.1466, 0.1651], ["O", "2i", 0.2753, 0.1504, 0.8279], ["O", "2i", 0.3115, 0.734, 0.3129], ["O", "2i", 0.4538, 0.1505, 0.3736]], "relaxed_in": "r²SCAN+U (U = 1 eV on Pu)", "starting_structure": "a guess, made by putting other elements into another crystal's structure, and relaxing or resizing it with learned potentials"}, "ground_state": {"method": "r²SCAN+U", "program": "dft", "energy_above_hull_meV_per_atom": 17, "magnetic_order": "ferromagnetic", "kind_of_order_is_decided_in_this_method": false}, "notes_on_the_results": {"notes": ["The remaining notes are on the crystal's structure and ground state.", "The ground state's moments on plutonium are the spins alone, without the orbital moments that spin–orbit coupling brings. The real moments on plutonium, and their order, may be quite different, or they may vanish.", "The magnetic order is undecided, since the lowest states are too close to rank with confidence.", "The gap depends on the order: in r²SCAN+U and on the same k-points, another state, with opposed spins and no net moment, has a gap that is 0.06 eV wider.", "The electrons with a U may settle in several states, and this is the lowest that a search found in this cell."]}, "run_times": {"this_property": ["r²SCAN+U single point with density of states (18 atoms, 90 k-points, 864-point k-mesh for the density of states, spin-polarised): 3.0 min on 16 vCPUs (Intel Xeon)."]}}